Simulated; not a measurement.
{"formula": "LiScHfS4", "space_group": "Imma", "property": "electric field gradients and quadrupole couplings", "method": {"name": "r²SCAN", "program": "dft", "known_error": "In our tests on 74 crystals, 83 quadrupole couplings of various elements lay typically 10% from the measured ones, and within 25% four times in five, though small ones can be far off."}, "notes": ["The gradients are for atoms at rest. Vzz is the tensor's principal value of largest size. A coupling is the size of eQVzz/h, for the isotope's tabulated quadrupole moment Q (Stone, IAEA, INDC(NDS)-0833, 2021). A site's number counts its element's sites in the structure's order.", "Spin–orbit coupling is left out, which can move the gradients at and beside Hf. In our tests it moved some heavy elements' by next to nothing, and Bi's in Bi₂Se₃ by over half.", "The remaining notes are on the crystal's structure and ground state.", "The gap in r²SCAN is typically 20 to 30% too narrow, by our tests."], "caution": "Some of these results are doubtful; see the notes after them.", "values": {"sites": {"Li": {"Vzz_1e21_V_per_m2": 0.017, "asymmetry": 0.9, "isotope": "7Li", "quadrupole_coupling_size_MHz": 0.017, "highest_NQR_line_MHz": 0.009}, "Sc": {"Vzz_1e21_V_per_m2": 0.94, "asymmetry": 0.44, "Vzz_axis": "towards a neighbouring S", "isotope": "45Sc", "quadrupole_coupling_size_MHz": 5.01, "highest_NQR_line_MHz": 1.05}, "Hf": {"Vzz_1e21_V_per_m2": -6.71, "asymmetry": 0.12, "isotope": "177Hf", "quadrupole_coupling_size_MHz": 547, "highest_NQR_line_MHz": 117}, "S1": {"Vzz_1e21_V_per_m2": -1.22, "asymmetry": 0.64, "isotope": "33S", "quadrupole_coupling_size_MHz": 2.04, "highest_NQR_line_MHz": 1.09}, "S2": {"Vzz_1e21_V_per_m2": -0.88, "asymmetry": 0.58, "isotope": "33S", "quadrupole_coupling_size_MHz": 1.48, "highest_NQR_line_MHz": 0.781}}}, "structure": {"cell": {"a": 7.458, "b": 7.504, "c": 10.598}, "sites": [["Li", "4e", 0, 0.25, 0.6198], ["Sc", "4a", 0, 0, 0], ["Hf", "4c", 0.25, 0.25, 0.25], ["S", "8h", 0, 0.0162, 0.2455], ["S", "8i", 0.2365, 0.25, 0.0112]], "relaxed_in": "r²SCAN", "starting_structure": "a calculated one from the Alexandria database"}, "ground_state": {"method": "r²SCAN", "program": "dft", "energy_above_hull_meV_per_atom": 0, "magnetic_order": "none"}, "notes_on_the_results": {"notes": ["Where the asymmetry is near 1, Vzz's sign and axis say little."]}, "run_times": {"this_property": ["r²SCAN single point with electric field gradients (14 atoms, 5×5×5 k-mesh): 15 s on 4 vCPUs (Intel Xeon)."]}}